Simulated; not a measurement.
{"material": "amorphous Ga₅₂In₃₉Zn₉ oxide", "family": "amorphous oxide semiconductors", "design": {"base": "Ga", "second": "Zn", "second_percent": 9, "third": "In", "third_percent": 39, "fourth": null, "fourth_percent": 0}, "nominal_atomic_percent": {"Ga": 21.18, "In": 15.89, "O": 59.27, "Zn": 3.67}, "method": "One cell of this glass, which learned potentials quenched from the melt and DFT then relaxed. One cell's values scatter about the glass's. Springs kept the hot anions from pairing. So fast a quench leaves more disorder than a real glass has, and the composition may really crystallise or unmix. VASP then calculated the cells in r²SCAN+rVV10 at one k-point, without spin. A cell counts as relaxed if no force is over 0.15 eV/Å. A learned potential proposes how the ions follow a strain or a field, and directions in which it slides are pinned. That can leave one cell's modulus a fifth too high. The moduli are Voigt's averages, an upper bound. Neighbours are counted within 1.32 times the cation's usual distance to its three nearest anions, and their means are over the cations. The mean bond length averages each kind of bond's median. The formation energy is from the elements' crystals and molecules, whose runs had their own cutoff and k-meshes, with no correction. The electrons' responses are plain r²SCAN's. The spectrum is of independent electrons on a finer mesh, with the empty bands raised by HSE06's shift. Tauc's line is fitted where α is 30,000 to 200,000 per cm, and no gap is given where it ends well below the cells' lowest transitions. The index is at 633 nm, from ε∞ in a finite field, with that spectrum's dispersion.", "check_against_measurements": {"summary": "Against measurements on dense films and bulk glasses of oxides and oxynitrides, this method's mean error, and its root-mean-square error in a change, were: density 1% low and 5% (45 cases); Young's modulus 18% low and 21% (29 cases); index 1% high and 3% (34 cases); dielectric constant κ 3% low and 37% (76 cases); Tauc gap 13% low and 23% (31 cases, and 1 with no value). Over amorphous materials of all sorts, they were 1% high and 2% for 50 bond lengths, and 1% high and 13% for 53 coordination numbers. No formation energy or thermal conductivity was compared.", "properties": {"density": {"bar": "met", "least_change_taken_as_resolved": "12%"}, "Young's modulus": {"bar": "missed, with an error in a change of 21% (23% among films), against a bar of 11% and 64% for predicting no change", "least_change_taken_as_resolved": "26%"}, "refractive index": {"bar": "missed, with an error in a change of 4.1% among films, against a bar of 3.5% and 19% for predicting no change", "least_change_taken_as_resolved": "7%"}, "dielectric constant κ": {"bar": "missed, with an error in a change of 37% (45% among films), against a bar of 15% and 90% for predicting no change", "least_change_taken_as_resolved": "57%"}, "mean bond length": {"bar": "missed, with an error in a change of 2.7% among films, against a bar of 2% and 22% for predicting no change", "least_change_taken_as_resolved": "4%"}, "mean coordination number": {"bar": "missed, with an error in a change of 13% (15% among films), against a bar of 10% and 69% for predicting no change", "least_change_taken_as_resolved": "17%"}}}, "atoms_in_the_cell": {"Ga": 22, "In": 16, "O": 60, "Zn": 3}, "density_g_per_cm3": 6.041, "youngs_modulus_gpa": 114.39, "mean_coordination": 5.146, "mean_bond_length_angstrom": 2.025, "formation_energy_ev_per_atom": -1.886, "bulk_modulus_gpa": 104.807, "shear_modulus_gpa": 43.392, "failures": [], "structure_from_the_learned_potential": {"cubic_cell_side_angstrom": 10.799, "positions_angstrom": {"Ga": [[8.375, 8.276, 1.238], [8.738, 0.833, 5.437], [2.831, 9.226, 0.41], [9.517, 9.747, 7.367], [7.096, 3.797, 5.715], [5.887, 3.333, 2.483], [6.057, 4.981, 8.451], [0.031, 1.355, 3.096], [0.952, 6.251, 4.838], [4.56, 2.384, 7.657], [9.957, 5.28, 1.513], [1.826, 7.068, 2.002], [6.738, 8.817, 5.616], [6.834, 0.652, 7.846], [10.309, 3.53, 5.765], [1.583, 2.84, 7.994], [10.7, 9.824, 0.864], [10.03, 4.616, 9.042], [6.448, 6.2, 3.991], [1.355, 7.98, 7.113], [6.811, 5.942, 0.612], [5.401, 0.434, 4.758]], "In": [[3.641, 3.965, 10.69], [3.627, 1.365, 2.484], [6.654, 8.164, 8.801], [0.015, 9.046, 4.134], [1.871, 10.546, 8.753], [3.693, 7.998, 5.162], [7.58, 2.795, 10.357], [1.781, 0.753, 5.568], [7.767, 0.839, 2.069], [5.133, 0.67, 10.359], [3.796, 4.196, 5.187], [5.388, 8.875, 2.14], [0.327, 2.266, 0.263], [1.564, 4.028, 2.706], [10.748, 7.416, 9.775], [8.893, 6.532, 6.435]], "O": [[9.577, 2.979, 9.773], [0.199, 9.118, 8.246], [5.265, 6.621, 8.83], [10.075, 0.764, 1.309], [7.313, 9.549, 2.087], [10.685, 5.471, 10.603], [5.326, 0.75, 6.647], [9.458, 8.88, 10.578], [6.811, 4.403, 3.975], [1.205, 8.213, 0.666], [0.474, 2.322, 4.767], [2.398, 6.741, 6.173], [0.415, 6.02, 2.704], [5.124, 9.277, 4.232], [3.369, 9.073, 9.422], [7.488, 3.005, 1.64], [4.46, 4.047, 8.756], [7.152, 0.808, 0.061], [3.727, 0.966, 8.762], [6.017, 10.118, 8.86], [9.537, 6.268, 8.384], [8.577, 2.716, 5.875], [1.903, 4.687, 4.583], [1.115, 10.725, 3.678], [7.218, 5.186, 6.961], [10.74, 7.676, 5.789], [1.821, 3.087, 9.823], [2.49, 9.558, 6.636], [10.44, 3.548, 1.884], [10.073, 10.31, 5.69], [5.396, 4.782, 1.071], [5.395, 3.369, 6.202], [8.466, 6.317, 1.501], [2.628, 5.289, 1.342], [7.561, 7.319, 4.904], [6.079, 6.893, 2.345], [7.268, 4.849, 9.872], [0.981, 1.129, 7.532], [5.296, 8.437, 6.722], [7.196, 10.552, 5.194], [10.053, 5.248, 5.202], [9.925, 8.86, 2.319], [3.585, 0.876, 4.507], [4.589, 6.137, 4.412], [6.895, 7.732, 0.004], [9.068, 1.13, 3.648], [2.924, 2.835, 6.726], [3.59, 7.83, 1.543], [0.158, 3.908, 7.508], [8.089, 8.492, 7.247], [1.661, 2.035, 2.081], [8.586, 0.535, 7.495], [6.315, 2.216, 8.66], [1.662, 6.953, 8.667], [5.881, 1.368, 3.173], [1.429, 10.656, 0.008], [1.858, 7.769, 3.799], [4.468, 2.277, 0.761], [4.151, 10.388, 1.187], [4.102, 3.521, 3.181]], "Zn": [[3.488, 7.121, 8.868], [4.359, 9.985, 7.597], [4.286, 5.875, 2.315]]}}, "structure_relaxed_by_dft": {"cubic_cell_side_angstrom": 10.756, "positions_angstrom": {"Ga": [[8.339, 8.234, 1.262], [8.731, 0.844, 5.446], [2.817, 9.196, 0.39], [9.498, 9.715, 7.372], [7.073, 3.782, 5.661], [5.847, 3.313, 2.428], [6.044, 4.943, 8.403], [0.013, 1.399, 3.056], [0.926, 6.226, 4.8], [4.533, 2.363, 7.613], [9.895, 5.207, 1.563], [1.81, 7.047, 1.988], [6.707, 8.792, 5.593], [6.808, 0.635, 7.803], [10.277, 3.539, 5.725], [1.574, 2.861, 7.949], [10.645, 9.788, 0.862], [9.96, 4.595, 9.018], [6.442, 6.179, 3.97], [1.356, 7.918, 7.108], [6.793, 5.908, 0.596], [5.377, 0.444, 4.745]], "In": [[3.633, 3.955, 10.63], [3.611, 1.344, 2.471], [6.638, 8.118, 8.773], [0.021, 9.031, 4.124], [1.854, 10.518, 8.701], [3.67, 7.976, 5.146], [7.576, 2.756, 10.299], [1.761, 0.751, 5.535], [7.744, 0.841, 2.064], [5.122, 0.67, 10.317], [3.775, 4.22, 5.186], [5.363, 8.843, 2.128], [0.359, 2.217, 0.239], [1.613, 3.997, 2.696], [10.682, 7.369, 9.755], [8.854, 6.527, 6.406]], "O": [[9.567, 2.923, 9.719], [0.22, 9.073, 8.25], [5.252, 6.576, 8.845], [10.003, 0.762, 1.296], [7.285, 9.514, 2.119], [10.604, 5.43, 10.598], [5.274, 0.728, 6.637], [9.395, 8.849, 10.532], [6.792, 4.377, 3.917], [1.184, 8.199, 0.654], [0.484, 2.324, 4.731], [2.412, 6.683, 6.166], [0.412, 5.992, 2.715], [5.118, 9.248, 4.223], [3.338, 9.021, 9.354], [7.484, 3.011, 1.614], [4.428, 4.032, 8.693], [7.137, 0.777, 0.064], [3.688, 0.978, 8.753], [5.99, 10.065, 8.834], [9.467, 6.257, 8.361], [8.555, 2.716, 5.876], [1.871, 4.652, 4.589], [1.108, 10.7, 3.617], [7.176, 5.188, 6.899], [10.699, 7.649, 5.783], [1.822, 3.119, 9.776], [2.473, 9.513, 6.592], [10.415, 3.475, 1.925], [10.081, 10.283, 5.694], [5.365, 4.76, 1.03], [5.377, 3.328, 6.142], [8.419, 6.272, 1.537], [2.612, 5.286, 1.319], [7.561, 7.318, 4.856], [6.038, 6.864, 2.329], [7.282, 4.816, 9.815], [0.957, 1.146, 7.492], [5.272, 8.369, 6.707], [7.172, 10.543, 5.217], [9.969, 5.244, 5.145], [9.891, 8.8, 2.321], [3.56, 0.865, 4.488], [4.577, 6.126, 4.409], [6.864, 7.707, 0.018], [9.023, 1.128, 3.651], [2.905, 2.824, 6.67], [3.572, 7.803, 1.529], [0.154, 3.94, 7.466], [8.058, 8.476, 7.219], [1.684, 2.021, 2.019], [8.578, 0.551, 7.506], [6.289, 2.208, 8.623], [1.638, 6.869, 8.663], [5.854, 1.382, 3.157], [1.407, 10.653, 10.749], [1.86, 7.756, 3.791], [4.488, 2.283, 0.769], [4.129, 10.354, 1.177], [4.047, 3.536, 3.162]], "Zn": [[3.47, 7.04, 8.827], [4.331, 9.912, 7.589], [4.269, 5.849, 2.302]]}}, "run_times": ["melt and quench on the learned potential PET-MAD-S 1.6 (with VASP's single points, to correct its pressure), 6 runs (98 to 103 atoms): 2,576 to 6,398 s each on 16 vCPUs (AMD EPYC).", "r²SCAN+rVV10 relaxation in VASP, 6 runs (98 to 103 atoms): 2,924 to 5,604 s each on 16 vCPUs (AMD EPYC, Intel Xeon).", "r²SCAN response to a field in VASP, 4 runs (98 to 103 atoms): 1,318 to 3,299 s each on 16 vCPUs (AMD EPYC, Intel Xeon).", "r²SCAN+rVV10 force constants in VASP, 4 runs (98 to 103 atoms): 1,432 to 2,516 s each on 16 vCPUs (AMD EPYC, Intel Xeon).", "r²SCAN+rVV10 elastic constants in VASP, 6 runs (98 to 103 atoms): 2,714 to 7,552 s each on 16 vCPUs (AMD EPYC).", "HSE06 levels in VASP, 4 runs (98 to 103 atoms): 518 to 669 s each on 16 vCPUs (AMD EPYC).", "r²SCAN optical spectrum in VASP, 4 runs (98 to 103 atoms): 1,731 to 5,445 s each on 16 vCPUs (AMD EPYC)."]}